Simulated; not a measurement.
{"material": "ZnO with Li on 4.17% of the cation sites and In on 4.17% of the cation sites, stress-free", "series": ["ZnO with 2 Li on cation sites and 2 X on cation sites, in a cell of 48 formula units, stress-free: the element X changes", "ZnO with n Li on cation sites and n In on cation sites, in a cell of 48 formula units, stress-free: the number n changes"], "method": "Plane-wave PAW DFT in our DFT code, with static nuclei, in a neutral periodic cell of 48 formula units, Zn44Li2In2O48. Structures were searched with the learned potential PET-MAD, which also proposed the steps, and relaxed on r²SCAN+rVV10's forces at the k-point (¼, ¼, ¼). Values in r²SCAN, PBEsol and LDA are each relaxed again in that functional, on its own lattice, and HSE06's are single points on the r²SCAN+rVV10 structures. Energies, gaps and charges are taken on four k-points that include Γ, after a search for lower electronic states, which also tries spin in the main method, and in the others if the gap is narrow. A gap is between the last filled and the first empty level there, a defect's included. The smooth cutoff is centred at 570 eV, or 510 eV in HSE06. The cell's size and c/a are free, and it keeps its hexagonal shape. The cations are in one fixed quasi-random arrangement. Coordinations are Hoppe's effective ones, with their weighted bond lengths. The dopants' and vacancies' sites aren't searched again in the reversed state, so it can differ in energy. Uniform reversal is a climbing elastic band on which the columns of atoms along c are held in step. The atoms are otherwise free. A barrier is its top over the starting state. That top wasn't tested for a second unstable direction, so a lower way may lie beside it. The polarisation is half the charge that a reversal moves along c, by Berry phases. Those phases, and the images' and the reversed state's energies, are at (¼, ¼, ¼). The steepest slope is the field along c at which the band's own path would run downhill throughout. Nothing is relaxed in a field, so it only estimates the intrinsic coercive field. Real films switch by nuclei and moving walls, at lower fields. The free path holds no atoms, and its barrier depends on the cell's size. It was searched with PET-MAD, on which its way between the saddles rests. The other methods have only the saddle that is highest in the main one.", "known_errors": ["The checks against measurements give mean differences, for r²SCAN+rVV10 unless another method is named. Our marks were set beforehand. A value's is in brackets, and changes between compositions or stresses have to be within 50% of their size, with 80% going the right way.", "The polarisation, against the remanent one of AlScN, AlBN, AlYN, AlGdN, GaScN and ZnMgO films: 7% off on 15 values (mark 10%); the changes are 37% off; 6 of 6 go the right way. This met our marks.", "The steepest slope of a uniform reversal's energy against its polarisation, in stress-free cells, against alloy films' coercive fields: 4.0 times as large on 9 values (mark 50%). This missed our marks. In clamped AlScN it's 6 times. Films switch by nuclei and moving walls.", "That slope's relative changes, against those of coercive fields: the changes are 39% off; 12 of 14 go the right way. This met our marks.", "Barriers have no measured values. Other dopants weren't checked, nor the effects of vacancies.", "VASP's r²SCAN+rVV10 differs by 1% on 6 barriers (of 228 meV per formula unit on average).", "In undoped crystals, on 24 barriers (of 409 meV per formula unit on average), the differences from the RPA are 3% for r²SCAN+rVV10, 4% for r²SCAN, 8% for PBEsol, 4% for LDA and 2% for HSE06.", "The free path is searched twice, the second time harder, and the lower sound one is kept. ", "Our DFT code warns that the Berry phases' mesh is coarse, but 2×2×4 k-points changed 7 polarisations by 0.2% at most.", "Another quasi-random arrangement of the dopants changed 12 uniform barriers by 4% on average, and 19 meV per formula unit at most."], "starting_state": {"r²SCAN+rVV10": {"a_A": 3.237, "c_A": 5.196, "c_over_a": 1.605, "mean_u": 0.3807, "least_and_most_buckling_of_a_column_A": [0.55, 0.64], "volume_per_cation_site_A3": 23.57, "by_element": {"Zn": {"coordination": 4.0, "bond_A": 1.966, "bader_charge_e": 1.29}, "Li": {"coordination": 4.0, "bond_A": 1.969, "bader_charge_e": 0.89}, "In": {"coordination": 4.0, "bond_A": 2.058, "bader_charge_e": 1.83}, "O": {"coordination": 4.0, "bond_A": 1.971, "bader_charge_e": -1.29}}}, "gap_eV": {"r²SCAN+rVV10": 1.1, "HSE06": 2.4}}, "uniform_reversal": {"by the layered hexagonal structure": {"motion": "Each buckled layer flattens, and buckles the other way.", "barrier_meV_per_formula_unit": {"r²SCAN+rVV10": 88.1, "r²SCAN": 98.7, "PBEsol": 102.4, "LDA": 103.8, "HSE06": 110.3}, "polarisation_uC_per_cm2": {"r²SCAN+rVV10": 84.0, "r²SCAN": 83.5, "PBEsol": 84.3, "LDA": 86.8}, "steepest_slope_as_a_field_there_and_back_MV_per_cm": {"r²SCAN+rVV10": [14.6, 14.2], "r²SCAN": [15.8, 15.4], "PBEsol": [16.1, 15.9], "LDA": [16.6, 16.4]}, "reversed_state's_energy_meV_per_formula_unit": {"r²SCAN+rVV10": 0.5, "r²SCAN": 0.6, "PBEsol": 0.6, "LDA": 0.6}, "r²SCAN+rVV10": {"anions'_mean_travel_against_the_cations_A": 1.238, "effective_charge_of_an_anion_over_that_travel_e": -2.0, "images": {"charge_switched_uC_per_cm2": [0.0, 6.7, 14.8, 24.8, 38.4, 57.2, 82.9, 109.3, 128.9, 142.6, 152.9, 161.2, 168.0], "energy_meV_per_formula_unit": [0.0, 6.2, 22.0, 43.1, 65.6, 83.0, 88.6, 83.6, 65.9, 43.2, 21.9, 6.4, 0.5], "largest_force_left_eV_per_A": 0.03}}, "top": {"r²SCAN+rVV10": {"a_A": 3.423, "c_A": 4.455, "c_over_a": 1.302, "mean_u": 0.4985, "least_and_most_buckling_of_a_column_A": [0.0, 0.01], "volume_per_cation_site_A3": 22.59, "by_element": {"Zn": {"coordination": 4.4, "bond_A": 2.022, "bader_charge_e": 1.31}, "Li": {"coordination": 4.1, "bond_A": 2.038, "bader_charge_e": 0.9}, "In": {"coordination": 4.9, "bond_A": 2.101, "bader_charge_e": 1.89}, "O": {"coordination": 4.4, "bond_A": 2.027, "bader_charge_e": -1.32}}}, "gap_eV": {"r²SCAN+rVV10": 1.24, "HSE06": 2.49}}}}, "lowest_free_path_found": {"search": "PET-MAD relaxed 10 paths, towards 1 reversed state. The one that was kept, by its r²SCAN+rVV10 top, began as the route by the layered hexagonal structure, taken by single columns. It has 15 high summits in PET-MAD, of which r²SCAN+rVV10 refined 1.", "barrier_meV_per_formula_unit": {"r²SCAN+rVV10": 61.5, "r²SCAN": 56.4, "PBEsol": 54.7, "LDA": 61.5, "HSE06": 49.9}, "r²SCAN+rVV10": {"barrier_eV_per_cell": 2.95, "barrier_over_the_lowest_uniform_one": 0.7, "columns_at_the_top": {"under a fifth of the way": 14, "on their way": 1, "over four fifths of the way": 9}}, "top": {"r²SCAN+rVV10": {"a_A": 3.262, "c_A": 5.222, "c_over_a": 1.601, "mean_u": 0.4792, "least_and_most_buckling_of_a_column_A": [-0.64, 0.64], "volume_per_cation_site_A3": 24.06, "by_element": {"Zn": {"coordination": 3.9, "bond_A": 1.964, "bader_charge_e": 1.29}, "Li": {"coordination": 3.9, "bond_A": 1.974, "bader_charge_e": 0.89}, "In": {"coordination": 4.0, "bond_A": 2.055, "bader_charge_e": 1.84}, "O": {"coordination": 3.9, "bond_A": 1.969, "bader_charge_e": -1.3}}}, "gap_eV": {"r²SCAN+rVV10": 1.1, "HSE06": 2.41}}}, "changes": {"from": "ZnO, stress-free", "the barrier to uniform reversal by the layered hexagonal structure, in meV per formula unit": {"r²SCAN+rVV10": -19.5, "r²SCAN": -20.1, "PBEsol": -19.3, "LDA": -20.6, "HSE06": -20.9, "methods_agree_on_the_sign": "yes"}, "the barrier on the lowest free path found, in meV per formula unit": {"r²SCAN+rVV10": -5.4, "r²SCAN": -5.5, "PBEsol": -5.1, "LDA": -5.7, "HSE06": -5.8, "methods_agree_on_the_sign": "yes"}, "the polarisation that reverses by the layered hexagonal structure, in μC/cm²": {"r²SCAN+rVV10": -1.4, "r²SCAN": -1.4, "PBEsol": -1.3, "LDA": -1.5, "methods_agree_on_the_sign": "yes"}}, "r²SCAN+rVV10_structure_at_the_top_by_the_layered_hexagonal_structure": {"cell_A": [[10.268, 0.0, 0.0], [0.0, 11.856, 0.0], [0.0, 0.0, 8.909]], "fractional_positions": {"Zn": "0.0024 0.9999 0.9701; 0.1685 0.2472 0.9704; 0.0007 0.1663 0.2199; 0.1634 0.4141 0.2137; 0.0018 0.9998 0.4711; 0.1667 0.2444 0.4709; 0.0000 0.1663 0.7212; 0.1637 0.4138 0.7280; 0.9985 0.5002 0.9701; 0.1649 0.7535 0.9697; 0.0039 0.6661 0.2203; 0.1696 0.9199 0.2282; 0.9966 0.5000 0.4712; 0.1641 0.7554 0.4716; 0.0017 0.6659 0.7210; 0.1696 0.9199 0.7131; 0.3326 0.0016 0.9698; 0.4984 0.2493 0.9613; 0.3340 0.1647 0.2277; 0.5018 0.4093 0.2127; 0.5004 0.2456 0.4786; 0.3351 0.1651 0.7136; 0.3355 0.4981 0.9666; 0.4968 0.7553 0.9633; 0.3291 0.6688 0.2138; 0.4959 0.9237 0.2285; 0.4981 0.7574 0.4780; 0.3313 0.6687 0.7276; 0.4974 0.9223 0.7133; 0.6653 0.0002 0.9702; 0.8332 0.2479 0.9701; 0.6656 0.1660 0.2195; 0.8355 0.4124 0.2194; 0.6665 0.0000 0.4711; 0.8333 0.2479 0.4708; 0.6652 0.1672 0.7212; 0.8339 0.4148 0.7216; 0.6647 0.4946 0.9556; 0.8373 0.7533 0.9634; 0.8352 0.9216 0.2203; 0.6686 0.4953 0.4851; 0.8373 0.7529 0.4779; 0.6664 0.6663 0.7216; 0.8335 0.9198 0.7209", "Li": "0.3325 0.0022 0.4713; 0.5024 0.4122 0.7267", "In": "0.3353 0.4974 0.4755; 0.6665 0.6659 0.2198", "O": "0.0012 0.0008 0.2190; 0.1662 0.2498 0.2188; 0.9989 0.1658 0.4702; 0.1589 0.4127 0.4680; 0.0001 0.0001 0.7206; 0.1660 0.2497 0.7209; 0.0001 0.1667 0.9694; 0.1673 0.4178 0.9717; 0.9990 0.5006 0.2190; 0.1658 0.7514 0.2193; 0.0004 0.6659 0.4708; 0.1661 0.9180 0.4702; 0.9998 0.4998 0.7208; 0.1660 0.7508 0.7204; 0.9998 0.6665 0.9689; 0.1656 0.9163 0.9696; 0.3321 0.0011 0.2109; 0.5001 0.2461 0.2184; 0.3330 0.1683 0.4700; 0.5081 0.4120 0.4614; 0.3329 0.0006 0.7289; 0.5008 0.2494 0.7202; 0.3332 0.1685 0.9697; 0.4986 0.4171 0.9772; 0.3324 0.5005 0.2254; 0.4931 0.7542 0.2191; 0.3331 0.6729 0.4692; 0.5010 0.9190 0.4708; 0.3301 0.5010 0.7155; 0.5008 0.7499 0.7205; 0.3328 0.6654 0.9703; 0.5011 0.9172 0.9693; 0.6671 0.9988 0.2190; 0.8339 0.2480 0.2194; 0.6684 0.1656 0.4686; 0.8340 0.4150 0.4695; 0.6674 0.0003 0.7206; 0.8334 0.2495 0.7201; 0.6669 0.1666 0.9706; 0.8335 0.4157 0.9699; 0.6688 0.4931 0.2189; 0.8405 0.7537 0.2202; 0.6663 0.6665 0.4651; 0.8339 0.9170 0.4701; 0.6689 0.5020 0.7206; 0.8325 0.7500 0.7194; 0.6668 0.6670 0.9744; 0.8337 0.9174 0.9696"}}, "run_times": ["one route's r²SCAN+rVV10 relaxations and elastic bands in our DFT code, with starts and steps from PET-MAD (96 atoms): 534 s on 8 vCPUs (Intel Xeon).", "a search for paths with PET-MAD, and its r²SCAN+rVV10 saddles in our DFT code, 2 runs (96 atoms): 3,100 to 3,625 s each on 16 vCPUs (AMD EPYC, Intel Xeon).", "r²SCAN+rVV10 single points in our DFT code, with a search for lower electronic states and Bader charges (96 atoms): 889 s on 8 vCPUs (Intel Xeon).", "the phases, bands and saddle relaxed again in r²SCAN, in our DFT code, with steps from PET-MAD (96 atoms): 691 s on 8 vCPUs (Intel Xeon).", "r²SCAN single points in our DFT code, with a search for lower electronic states (96 atoms): 278 s on 8 vCPUs (Intel Xeon).", "the phases, bands and saddle relaxed again in PBEsol, in our DFT code, with steps from PET-MAD (96 atoms): 515 s on 8 vCPUs (Intel Xeon).", "PBEsol single points in our DFT code, with a search for lower electronic states (96 atoms): 651 s on 8 vCPUs (Intel Xeon).", "the phases, bands and saddle relaxed again in LDA, in our DFT code, with steps from PET-MAD (96 atoms): 346 s on 8 vCPUs (AMD EPYC).", "LDA single points in our DFT code, with a search for lower electronic states (96 atoms): 177 s on 8 vCPUs (AMD EPYC).", "HSE06 single points in our DFT code, with a search for lower electronic states (96 atoms): 3,073 s on 16 vCPUs (AMD EPYC).", "r²SCAN+rVV10 single points in our DFT code, with a search for lower electronic states and Berry phases (96 atoms): 377 s on 8 vCPUs (Intel Xeon).", "r²SCAN single points in our DFT code, with a search for lower electronic states and Berry phases (96 atoms): 267 s on 8 vCPUs (Intel Xeon).", "PBEsol single points in our DFT code, with a search for lower electronic states and Berry phases (96 atoms): 186 s on 8 vCPUs (Intel Xeon).", "LDA single points in our DFT code, with a search for lower electronic states and Berry phases (96 atoms): 287 s on 8 vCPUs (Intel Xeon)."]}